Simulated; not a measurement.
{"series": "Core levels after adsorption of compounds of S on Ru(0001), with a quarter layer of O in hcp hollows (2×2)", "what_changes": "the ligands", "about": "These values are gathered from the members' own records, and the series may have further members that aren't given here. A pair of members is compared in the methods that have both. The methods disagree on it if two put it in opposite orders, each by more than any stated margin, and it's otherwise too close to tell if one is within that margin. Signs are counted likewise. A percentage is null where the mean size is within the margin. Agreement between methods doesn't show that they're right.", "quantities": [{"quantity": "shift of the named atom's line from the free molecule's, in eV", "methods_and_checks": ["Plane-wave PAW DFT in VASP 6.6.1, as the difference of total energies with and without a core hole, corrected on a surface for the hole's periodic images. Each functional takes the same structure, which r²SCAN+rVV10 in our DFT code relaxed, mostly from a learned potential's proposal. Each element's binding energies are tied to one measured line, so the functionals' agreement on their size shows little, and it's their changes between members that test them. The runs have a frozen core, and on our test molecules r²SCAN's 2p shifts of Al, Si, P and S were on average 6 to 7% larger than all-electron PySCF's, by up to 0.6 eV, and some metals' were off by as large a share or more. A small shift whose initial- and final-state parts nearly cancel can be off by a larger one. A member with unlike atoms of an element gives the sort that its note names. Unless the quantity names an element, that atom can be of another element from one member to the next, as the one that binds comes first. Outside metals each face has its own zero, its vacuum level, so a change of binding energy between faces includes that of their potentials, and spectra wouldn't show it as it stands. Members can differ in their site and coverage, and their own records have the known errors."], "members": [{"member": "SOCl2", "note": "1s of O in SOCl2, bonded to S, and to Ru of the surface; counted from free SOCl2's O bonded to S", "r²SCAN": -2.12, "RPBE": -2.28, "PBEsol": -2.06}, {"member": "SF4", "note": "2p3/2 of S in SF4, bonded to 4 F, and to 2 Ru of the surface; counted from free SF4's S bonded to 4 F; its sort is unchecked against measurements", "r²SCAN": -5.48, "RPBE": -5.41, "PBEsol": -5.19}], "agreement": {"margin": 0.1, "all methods": {"on_each_member's_sign": {"agree": 2, "disagree": 0}, "on_each_pair's_order": {"agree": 1, "disagree": 0}}, "RPBE against r²SCAN": {"on_each_member's_sign": {"agree": 2, "disagree": 0}, "on_each_pair's_order": {"agree": 1, "disagree": 0}, "mean_difference": -0.045, "mean_absolute_difference_as_percent_of_the_mean_size": 3.0, "mean_absolute_difference_in_changes_between_members_as_percent_of_their_mean_size": 6.8}, "PBEsol against r²SCAN": {"on_each_member's_sign": {"agree": 2, "disagree": 0}, "on_each_pair's_order": {"agree": 1, "disagree": 0}, "mean_difference": 0.175, "mean_absolute_difference_as_percent_of_the_mean_size": 4.6, "mean_absolute_difference_in_changes_between_members_as_percent_of_their_mean_size": 6.8}}}, {"quantity": "S 2p3/2 binding energy from the Fermi level, in eV", "methods_and_checks": ["Plane-wave PAW DFT in VASP 6.6.1, as the difference of total energies with and without a core hole, corrected on a surface for the hole's periodic images. Each functional takes the same structure, which r²SCAN+rVV10 in our DFT code relaxed, mostly from a learned potential's proposal. Each element's binding energies are tied to one measured line, so the functionals' agreement on their size shows little, and it's their changes between members that test them. The runs have a frozen core, and on our test molecules r²SCAN's 2p shifts of Al, Si, P and S were on average 6 to 7% larger than all-electron PySCF's, by up to 0.6 eV, and some metals' were off by as large a share or more. A small shift whose initial- and final-state parts nearly cancel can be off by a larger one. A member with unlike atoms of an element gives the sort that its note names. Unless the quantity names an element, that atom can be of another element from one member to the next, as the one that binds comes first. Outside metals each face has its own zero, its vacuum level, so a change of binding energy between faces includes that of their potentials, and spectra wouldn't show it as it stands. Members can differ in their site and coverage, and their own records have the known errors."], "members": [{"member": "SOCl2", "note": "2p3/2 of S in SOCl2, bonded to O and 2 Cl", "r²SCAN": 165.72, "RPBE": 165.53, "PBEsol": 165.58}, {"member": "SF4", "note": "2p3/2 of S in SF4, bonded to 4 F, and to 2 Ru of the surface; its sort is unchecked against measurements", "r²SCAN": 166.71, "RPBE": 166.57, "PBEsol": 166.55}], "agreement": {"margin": 0.1, "all methods": {"on_each_member's_sign": {"agree": 2, "disagree": 0}, "on_each_pair's_order": {"agree": 1, "disagree": 0}}, "RPBE against r²SCAN": {"on_each_member's_sign": {"agree": 2, "disagree": 0}, "on_each_pair's_order": {"agree": 1, "disagree": 0}, "mean_difference": -0.165, "mean_absolute_difference_as_percent_of_the_mean_size": 0.1, "mean_absolute_difference_in_changes_between_members_as_percent_of_their_mean_size": 5.1}, "PBEsol against r²SCAN": {"on_each_member's_sign": {"agree": 2, "disagree": 0}, "on_each_pair's_order": {"agree": 1, "disagree": 0}, "mean_difference": -0.15, "mean_absolute_difference_as_percent_of_the_mean_size": 0.1, "mean_absolute_difference_in_changes_between_members_as_percent_of_their_mean_size": 2.0}}}, {"quantity": "shift from the substrate's own line, of a surface atom that the species has changed, in eV", "methods_and_checks": ["Plane-wave PAW DFT in VASP 6.6.1, as the difference of total energies with and without a core hole, corrected on a surface for the hole's periodic images. Each functional takes the same structure, which r²SCAN+rVV10 in our DFT code relaxed, mostly from a learned potential's proposal. Each element's binding energies are tied to one measured line, so the functionals' agreement on their size shows little, and it's their changes between members that test them. The runs have a frozen core, and on our test molecules r²SCAN's 2p shifts of Al, Si, P and S were on average 6 to 7% larger than all-electron PySCF's, by up to 0.6 eV, and some metals' were off by as large a share or more. A small shift whose initial- and final-state parts nearly cancel can be off by a larger one. A member with unlike atoms of an element gives the sort that its note names. Unless the quantity names an element, that atom can be of another element from one member to the next, as the one that binds comes first. Outside metals each face has its own zero, its vacuum level, so a change of binding energy between faces includes that of their potentials, and spectra wouldn't show it as it stands. Members can differ in their site and coverage, and their own records have the known errors."], "members": [{"member": "SOCl2", "note": "3d5/2 of surface Ru bonded to 9 Ru, and to O of the species", "r²SCAN": -0.32, "RPBE": -0.3, "PBEsol": -0.26}, {"member": "SF4", "note": "3d5/2 of surface Ru bonded to 9 Ru, and to F of the species; its sort is unchecked against measurements", "r²SCAN": -0.43, "RPBE": -0.4, "PBEsol": -0.37}], "agreement": {"margin": 0.1, "all methods": {"on_each_member's_sign": {"agree": 2, "disagree": 0}, "on_each_pair's_order": {"agree": 0, "disagree": 0, "too_close_to_tell": 1}}, "RPBE against r²SCAN": {"on_each_member's_sign": {"agree": 2, "disagree": 0}, "on_each_pair's_order": {"agree": 0, "disagree": 0, "too_close_to_tell": 1}, "mean_difference": 0.025, "mean_absolute_difference_as_percent_of_the_mean_size": 6.7, "mean_absolute_difference_in_changes_between_members_as_percent_of_their_mean_size": 9.1}, "PBEsol against r²SCAN": {"on_each_member's_sign": {"agree": 2, "disagree": 0}, "on_each_pair's_order": {"agree": 1, "disagree": 0}, "mean_difference": 0.06, "mean_absolute_difference_as_percent_of_the_mean_size": 16.0, "mean_absolute_difference_in_changes_between_members_as_percent_of_their_mean_size": 0.0}}}]}